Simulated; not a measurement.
{"formula": "Cu(H3PO4)2(H2PO4)2", "space_group": "P-1", "property": "altermagnetism and spin splitting", "method": {"name": "r²SCAN+U+rVV10 (U = 3 eV on Cu)", "program": "dft", "known_error": "Its classing of a given order agreed with a second analysis for all 137 antiferromagnets in our tests, so it is as sure as the calculated order and structure."}, "notes": ["In the calculated order, spins are opposed in all of the Cu–Cu pairs at 5.19 Å and in none at 7.35 Å. The real crystal's pattern can be another.", "The remaining notes are on the crystal's structure and ground state.", "In our tests on ten oxides and oxychlorides of divalent Cu, the gap in r²SCAN with a U missed measured ones by 0.4 eV on average, and was from 1.0 too narrow to 0.4 too wide.", "r²SCAN+U+rVV10 can choose the wrong magnetic order, or give one to a crystal that really has none."], "values": {"is_altermagnet": false, "largest_spin_moment_within_a_sphere_μB": 0.77}, "structure": {"cell": {"a": 5.186, "b": 7.354, "c": 7.888, "alpha": 106.53, "beta": 97.56, "gamma": 93.5}, "sites": [["Cu", "1a", 0, 0, 0], ["H", "2i", 0.0046, 0.4147, 0.2166], ["H", "2i", 0.0949, 0.1072, 0.433], ["H", "2i", 0.328, 0.2825, 0.9272], ["H", "2i", 0.407, 0.9659, 0.2967], ["H", "2i", 0.4274, 0.4628, 0.3437], ["P", "2i", 0.0421, 0.2812, 0.7006], ["P", "2i", 0.4239, 0.8023, 0.7893], ["O", "2i", 0.116, 0.5408, 0.2656], ["O", "2i", 0.1039, 0.2419, 0.5061], ["O", "2i", 0.1077, 0.889, 0.2748], ["O", "2i", 0.1673, 0.7904, 0.862], ["O", "2i", 0.3041, 0.3476, 0.8318], ["O", "2i", 0.333, 0.1655, 0.0703], ["O", "2i", 0.4196, 0.9613, 0.6941], ["O", "2i", 0.4208, 0.608, 0.643]], "relaxed_in": "r²SCAN+U+rVV10 (U = 3 eV on Cu)", "starting_structure": "a guess, made by putting other elements into another crystal's structure, and relaxing or resizing it with learned potentials"}, "ground_state": {"method": "r²SCAN+U+rVV10", "program": "dft", "energy_above_hull_meV_per_atom": 0, "magnetic_order": "antiferromagnetic"}, "notes_on_the_results": {"notes": ["It isn't an altermagnet, since a translation takes one spin's atoms to the other's, which makes the two spins' bands the same at every k-point. None of the orders that were searched is one."]}}